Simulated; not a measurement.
{"formula": "Tl8HfMo6O24", "space_group": "C2/m", "property": "Bader charges", "method": {"name": "r²SCAN, with Bader's analysis of the density", "program": "our DFT code", "known_error": "In our tests on over 100 crystals, our DFT code's and VASP's mean charges of an element differed by 0.01 e in the median, and by about 0.3 e at most, in perchlorates, where our DFT code's match a calculation with all the electrons."}, "notes": ["Sites are numbered by element in the order of the structure's list, and are given only where an element's atoms differ by 0.05 e or more.", "A Bader charge is not an oxidation state: in a salt it's usually smaller, and in an alloy it also counts how the atoms share the space.", "Our own script averages the atoms' charges, and gives any maximum of the density on a bond between two like atoms of a non-metal or metalloid to those atoms.", "The values leave out spin–orbit coupling.", "The remaining notes are on the crystal's structure and ground state.", "In a wide-gap oxide of Ti, V, Nb, Ta, Mo or W, the gap in r²SCAN is typically 0 to 15% below the measured edge of absorption, by our tests.", "With spin–orbit coupling a gap in r²SCAN is usually too narrow, so it needn't be nearer the real one than the gap without."], "caution": "The crystal's structure or ground state is in some doubt; see the notes after the results.", "structure": {"cell": {"a": 9.955, "b": 18.965, "c": 7.873, "beta": 108.49}, "sites": [["Tl", "4g", 0, 0.3351, 0], ["Tl", "4i", 0.2203, 0, 0.1485], ["Tl", "8j", 0.1898, 0.3238, 0.6071], ["Hf", "2c", 0, 0, 0.5], ["Mo", "4i", 0.3895, 0, 0.7152], ["Mo", "8j", 0.1021, 0.157, 0.795], ["O", "4i", 0.2176, 0, 0.5373], ["O", "4i", 0.3501, 0, 0.9164], ["O", "8j", 0.0096, 0.4256, 0.2979], ["O", "8j", 0.0139, 0.229, 0.2644], ["O", "8j", 0.0141, 0.0757, 0.6939], ["O", "8j", 0.1747, 0.1475, 0.0284], ["O", "8j", 0.2399, 0.1751, 0.7086]], "relaxed_in": "r²SCAN", "starting_structure": "a calculated one from the Materials Project"}, "values": {"mean_charges_e": {"Tl": 0.85, "Hf": 2.79, "Mo": 2.68, "O": -1.07}, "charges_of_unlike_sites_e": {"O1": -1.19, "O2": -1.03, "O3": -1.03, "O4": -1.03, "O5": -1.19, "O6": -1.04, "O7": -1.02}, "mean_basin_volumes_Å3": {"Tl": 28.3, "Hf": 10.1, "Mo": 11.1, "O": 16.7}}, "ground_state": {"method": "r²SCAN", "program": "our DFT code", "energy_above_hull_meV_per_atom": 0, "magnetic_order": "none"}, "notes_on_the_results": {"notes": ["The remaining notes are on the crystal's structure and ground state.", "The ground state's band edges weren't searched for again with spin–orbit coupling, so its gap with that may be too wide."]}, "run_times": {"this_property": ["Our DFT code, r²SCAN single point with Bader charges (39 atoms, 60 k-points): 43 s on 16 vCPUs (AMD EPYC)."]}}